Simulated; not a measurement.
{"formula": "In2AsP", "space_group": "R3m", "property": "point defect", "of": {"defect": "Fe on In's site", "site": ["In", "3a", 0, 0, 0.4955]}, "method": {"name": "HSE06 supercell at one k-point, with the atoms held where r²SCAN+rVV10 left them after a search in PBEsol, and corrected for its size", "program": "VASP 6.6.1, with our DFT code for the band gap and the permittivities, and pydefect 0.10.1 for the correction", "known_error": "Twelve levels of V to Ni in five semiconductors, none an oxide or halide, lay 0.2 eV too near the valence band on average and up to 0.75."}, "notes": ["Where Fe has a partly filled d or f shell, its levels are less sure, since its structures and spins are r²SCAN's, and a hybrid too can misplace such a shell.", "Only the nearest neighbours are listed, so longer bonds may be left out."], "caution": "Some of these results are doubtful; see the notes after them.", "values": {"host_band_gap_eV": 0.83, "stable_charges": [0, -1], "transition_levels": [{"charges": "0/-1", "above_valence_band_eV": 0.29, "below_conduction_band_eV": 0.54}]}, "structure": {"cell": {"a": 4.23, "c": 20.728}, "sites": [["In", "3a", 0, 0, 0], ["In", "3a", 0, 0, 0.4955], ["As", "3a", 0, 0, 0.6224], ["P", "3a", 0, 0, 0.1231]], "relaxed_in": "r²SCAN+rVV10", "starting_structure": "a calculated one from the Alexandria database"}, "ground_state": {"method": "r²SCAN+rVV10", "program": "our DFT code", "energy_above_hull_meV_per_atom": 6, "magnetic_order": "none"}, "notes_on_the_results": {"notes": ["Charges from +1 to −3 were calculated, in a supercell of 48 atoms whose images lie 11.2 Å apart. There, at one mean-value k-point, away from Γ, VASP relaxed 23 defect structures with PBEsol, and then, with r²SCAN+rVV10, the best at each charge that the defect held. A relaxation stops, often at its first step in the second functional, once it is predicted to gain under 4 meV more in the first or 8 meV in the second, and that gain is counted. One that runs out of steps may have up to 50 meV left. The size correction (after Kumagai and Oba) uses a static permittivity of 13.9 to 14.0 by axis. Across a direct gap of only 0.54 eV that permittivity may be too large, and so the correction too small. Of two sites it is on the one that is lowest at a charge of −1, by 0.13 eV in PBEsol. Its other charges were started only there, and on another site its levels may differ.", "VASP then ran HSE06 on two of the defect's structures and on the perfect cell, with the atoms held. Those are the states that were stable in r²SCAN or might become so, and the hybrid hasn't tested any other charge. The valence-band top is the perfect cell's highest level, moved by r²SCAN's step from its k-point to the true top, and the gap of 0.8 eV is HSE06's by our DFT code.", "As the Fermi level rises through the gap, the defect's charge goes from 0 to −1. (0/−1) lies 0.29 eV above the valence-band top and 0.54 eV below the conduction-band bottom. No positive state was found to be stable in the gap.", "Counting from the valence-band top, the study from r²SCAN+rVV10's energies, in the same gap, has (0/−1) at 0.64 eV.", "At a charge of −1, with four unpaired electrons and 95% of the atoms' spin on one Fe, it has 3 P at 2.38 Å and 1 As at 2.48 Å, where In had 3 P at 2.57 Å and 1 As at 2.63 Å. At a charge of 0, with five unpaired electrons and 86% of the atoms' spin on one Fe, it has 3 P at 2.36 Å and 1 As at 2.45 Å, where In had 3 P at 2.57 Å and 1 As at 2.63 Å.", "Another form of this crystal is 4 meV per atom lower, so this one may be unstable to a distortion that this supercell can't hold.", "The remaining notes are on the crystal's structure and ground state.", "At its size, the gap in r²SCAN+rVV10 is typically 20 to 40% too narrow, by our tests, and can be under half the real one."]}, "run_times": {"this_property": ["Our DFT code, r²SCAN single point, 2 runs (4 atoms): 6 s (108 k-points) and 7 s (392 k-points) on 4 vCPUs (AMD EPYC).", "Our DFT code, r²SCAN single point with band energies, 5 runs (4 atoms): from 6 s (242 k-points, bands at 19 k-points) to 13 s (242 k-points, bands at 150 k-points) on 4 vCPUs (AMD EPYC), summing to 38 s.", "Our DFT code, HSE06 single point with band energies (4 atoms, 196 k-points, bands at 2 k-points): 26 s on 16 vCPUs (AMD EPYC).", "Our DFT code, r²SCAN DFPT Γ-point phonons, permittivity and Born charges with their ground state (4 atoms, 392 k-points, further k-points of its own for the field's response): 47 s on 16 vCPUs (AMD EPYC).", "pydefect, finite-size charge corrections, 26 runs: 2 to 3 s each on 4 vCPUs (AMD EPYC), summing to 61 s.", "Its runs, timed or not, include those on the perfect crystal, and the semilocal search for the defect's structures."]}}